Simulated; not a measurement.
{"formula": "Nb10Ga6N", "space_group": "P-31m", "property": "optical response and colour of a metal", "method": {"name": "r²SCAN", "program": "dft", "known_error": "In our tests on 21 metals, its reflectance near 633 nm missed the measured one by 4 percentage points in the median, but by 19 to 28 in copper, TiN and AuAl₂, and in an earlier test by 38 in VN."}, "notes": ["The spectrum is that of independent particles, without local fields or spin–orbit coupling. The free electrons' damping isn't calculated, but taken as 0.1 eV. The transitions between bands are smeared by 0.1 eV, and their lifetimes, which would smooth peaks and dips, are left out.", "A reflectance is a flat surface's at normal incidence, and the colour is that of its mirror reflection in daylight. They and ε are means over polarisations. The film is free-standing and has that mean ε, and the sunlight is AM1.5G. The sphere is far smaller than the wavelength, and a value for a range is a mean over photon energy.", "The lowest plasmon is taken as the first energy at which ε₁ rises through zero with an ε₂ under 2, or under 5 if that zero is sharp. The strongest peak of energy loss can lie far higher. Over 8 eV ε₁ often grazes zero, so the plasmon can be many eV wide, and another zero could have counted. Its energy hasn't been tested against measurement."], "values": {"unscreened_plasma_energy_of_free_electrons_eV": 2.87, "least_unscreened_plasma_energy_over_polarisations_eV": 1.91, "polarisation_of_plasmon_and_onset": "along c", "lowest_plasmon_eV": 19.35, "interband_onset_eV": null, "reflectance_percent": {"450 nm": 51, "550 nm": 55, "633 nm": 58, "650 nm": 59}, "permittivity_at_633_nm": {"ε1": 0.84, "ε2": 28}, "interband_ε2": {"0.5 eV": 56, "0.75 eV": 46, "1 eV": 38, "1.25 eV": 30, "1.5 eV": 28, "2 eV": 26, "3 eV": 16, "5 eV": 10}, "colour_CIELAB": {"L*": 79, "a*": 0, "b*": 4, "C*": 4}, "sunlight_absorbed_by_an_opaque_piece_percent": 43, "daylight_through_a_10_nm_film_percent": 19, "width_of_hyperbolic_range_eV": 0.0, "absorption_of_a_small_sphere_in_water_um2_per_um3": {"400 to 700 nm": 13, "700 to 1350 nm": 4.0}, "mean_interband_ε2_from_800_to_2500_nm": 38}, "structure": {"cell": {"a": 7.733, "c": 5.253}, "sites": [["Nb", "2c", "1/3", "2/3", 0], ["Nb", "2d", "1/3", "2/3", 0.5], ["Nb", "6k", 0.2339, 0, 0.2455], ["Ga", "6k", 0.402, 0, 0.7442], ["N", "1a", 0, 0, 0]], "relaxed_in": "r²SCAN", "starting_structure": "a guess, made by putting other elements into another crystal's structure, and relaxing or resizing it with learned potentials"}, "ground_state": {"method": "r²SCAN", "program": "dft", "energy_above_hull_meV_per_atom": 0, "magnetic_order": "none"}, "notes_on_the_results": {"notes": ["The free electrons' plasma energy is 2.87 eV (1.9 across c and 4.2 along c). The plasmon is given for light polarised along c, where the crystal conducts best. That polarisation's ε₁ first rises through zero at 0.93 eV, but with an ε₂ of 40 that is too damped to count as a plasmon. The lowest zero that is sharp, or has little loss, is the plasmon at 19.35 eV.", "For light polarised along c, the ε₂ of the transitions between bands is already over 1 at 0.3 eV, the lowest energy that is looked at, so no onset is given. A clear window, in which it stays under 1 just above the plasmon, is looked for only where the plasmon lies under 5 eV.", "At 633 nm, by axis, ε is 2.2 + 27i across c and −1.9 + 29i along c. Depending on the polarisation, it reflects 57% across c and 61% along c, a contrast of 4 points.", "The absorption of a small sphere of it in water has no strong, clear peak between 0.5 and 5 eV, but rises to 52 μm² per μm³ by 5 eV. The sphere's plasmon needs ε₁ near −3.5 and a small ε₂.", "From 1.90 eV to 3.10 eV, ε₁ is negative for one polarisation and positive for another, and that is the widest of several such stretches. But to count as hyperbolic it has to be larger in size than ε₂ in both, and no such range is 0.05 eV wide. Within that stretch it comes nearest at 2.28 eV, where ε is 3.1 + 22i across c and −3.2 + 23i along c."]}, "run_times": {"this_property": ["r²SCAN single point with independent-particle optics (17 atoms, 288 k-points, 240 bands, k·p interpolation between the k-points): 3.6 min on 4 vCPUs (AMD EPYC)."]}}